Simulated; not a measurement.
{"series": "Core levels after adsorption of the radicals CH3, NH2, OH and F on bare Cu(100)", "what_changes": "the element", "about": "These values are gathered from the members' own records, and the series may have further members that aren't given here. A pair of members is compared in the methods that have both. The methods disagree on it if two put it in opposite orders, each by more than any stated margin, and it's otherwise too close to tell if one is within that margin. Signs are counted likewise. A percentage is null where the mean size is within the margin. Agreement between methods doesn't show that they're right.", "quantities": [{"quantity": "shift from the substrate's own line, of a surface atom that the species has changed, in eV", "methods_and_checks": ["Plane-wave PAW DFT in VASP 6.6.1, as the difference of total energies with and without a core hole, corrected on a surface for the hole's periodic images. Each functional takes the same structure, which r²SCAN+rVV10 in our DFT code relaxed, mostly from a learned potential's proposal. Each element's binding energies are tied to one measured line, so the functionals' agreement on their size shows little, and it's their changes between members that test them. The runs have a frozen core, and on our test molecules r²SCAN's 2p shifts of Al, Si, P and S were on average 6 to 7% larger than all-electron PySCF's, by up to 0.6 eV, and some metals' were off by as large a share or more. A small shift whose initial- and final-state parts nearly cancel can be off by a larger one. A member with unlike atoms of an element gives the sort that its note names. Unless the quantity names an element, that atom can be of another element from one member to the next, as the one that binds comes first. Outside metals each face has its own zero, its vacuum level, so a change of binding energy between faces includes that of their potentials, and spectra wouldn't show it as it stands. Members can differ in their site and coverage, and their own records have the known errors."], "members": [{"member": "NH2", "note": "2p3/2 of surface Cu bonded to 8 Cu, and to N of the species", "r²SCAN": -0.43, "RPBE": -0.41, "PBEsol": -0.4}, {"member": "OH", "note": "2p3/2 of surface Cu bonded to 8 Cu, and to O of the species", "r²SCAN": -0.42, "RPBE": -0.43, "PBEsol": -0.43}, {"member": "F", "note": "2p3/2 of surface Cu bonded to 8 Cu, and to F of the species; its sort is unchecked against measurements", "r²SCAN": -0.64, "RPBE": -0.64, "PBEsol": -0.64}], "agreement": {"margin": 0.1, "all methods": {"on_each_member's_sign": {"agree": 3, "disagree": 0}, "on_each_pair's_order": {"agree": 2, "disagree": 0, "too_close_to_tell": 1}}, "RPBE against r²SCAN": {"on_each_member's_sign": {"agree": 3, "disagree": 0}, "on_each_pair's_order": {"agree": 2, "disagree": 0, "too_close_to_tell": 1}, "mean_difference": 0.00333, "mean_absolute_difference_as_percent_of_the_mean_size": 2.0, "mean_absolute_difference_in_changes_between_members_as_percent_of_their_mean_size": 13.6}, "PBEsol against r²SCAN": {"on_each_member's_sign": {"agree": 3, "disagree": 0}, "on_each_pair's_order": {"agree": 2, "disagree": 0, "too_close_to_tell": 1}, "mean_difference": 0.00667, "mean_absolute_difference_as_percent_of_the_mean_size": 2.7, "mean_absolute_difference_in_changes_between_members_as_percent_of_their_mean_size": 18.2}}}]}